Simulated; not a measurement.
{"material": "Pb(111) on Al₂O₃(0001) (corundum structure)", "family": "metal films on oxides and halides", "design": {"metal": "Pb(111)", "substrate": "Al2O3(0001)"}, "interface": "Pb(111) on Al₂O₃(0001) (corundum structure)", "metal_structure": "fcc", "model": "A clean film on a clean face, at 0 K. It is strained to a common cell with at least six of its atoms to a layer, and never to a smaller one or a multiple of that, even where the two lattices match, so it usually meets the face at many different sites. The work of adhesion is the work to part them, or twice the metal's surface energy if that is less. The contact angle follows from it by the Young–Dupré equation.", "method": "r²SCAN+rVV10 with PAW at 450 eV, in the DFT code. The learned potential PET-MAD searched for the face's reconstruction and the film's placing, and DFT relaxed the lowest that it found, with the ceramic's lower half held and the film's outer layers rigid. There is no dipole correction. Each material's crystal and surface energy, and an insulator's band edges, were calculated once beforehand, and aren't among this design's timed runs.", "check_against_measurements": {"summary": "The work of adhesion was compared with published wetting, mostly read at second hand (Harding 1970, Ogino 1973, Li 1992, Gladkikh 2015, and others). Nearly all is of liquid drops, whose works were divided by 0.78, the median ratio of the liquids' measured tensions to the calculated surface energies. On 46 pairs, changes were 0.73 J/m² off, against 0.84 for predicting none, but changes of substrate alone were no better than predicting none, and Fe, Co and Ni on silica came out about 1 J/m² too low. So the least change is supported only for a change of metal. A single contact angle, fitted to all pairs, does better, at 0.60. Pairs that reacted in the laboratory were left out, though some are allowed here, such as Ti on MgO. The angle was not scored, and the height and the barrier are unchecked. Three pairs that were found later, on Y₂O₃ and BaTiO₃, were missed by 0.4 to 0.6 J/m², and leave those figures nearly as they are. Only 16 of the listed crystals were compared, so the rest are unchecked, as are films of Sb, Bi and compounds.", "properties": {"work of adhesion": {"bar": "missed, with an error in a change of 0.73 J/m² where at most 0.45 was allowed, and 73% of signs right where 80% were needed", "least_change_taken_as_resolved": "0.8 J/m²"}}, "failed": {"a work of adhesion's change between two substrates": "an error in a change of 0.68 J/m², against a bar of 0.45 and 0.60 for predicting no change"}}, "known_limit": "The work to part is the strained film's, while the metal's surface energy is the unstrained one. The contact angle, the cap on the work of adhesion and any interface energy therefore mix the two, and may be biased where the strain changes the film's area by over 5%, as it does in this cell. The size of that bias wasn't calculated.", "work_of_adhesion_J_per_m2": 0.61, "work_to_part_J_per_m2": 0.61, "work_to_part_before_sides_relax_J_per_m2": 0.86, "work_to_part_by_PET_MAD_J_per_m2": 0.32, "given_back_as_sides_relax_J_per_m2": {"film": 0.09, "ceramic": 0.15}, "contact_angle_degrees": 71, "metal_surface_energy_J_per_m2": 0.47, "ceramic_surface_energy_mean_of_both_faces_J_per_m2": 2.13, "first_layer_above_highest_ceramic_atom_angstrom": 2.53, "first_layer_to_nearest_ceramic_atom": {"Pb–Al": {"least_angstrom": 2.94, "mean_angstrom": 3.14, "film_atoms": 7, "film_atoms_near_the_least": 5, "near_means_within_angstrom": 0.35}, "Pb–O": {"least_angstrom": 2.61, "mean_angstrom": 3.08, "film_atoms": 7, "film_atoms_near_the_least": 2, "near_means_within_angstrom": 0.35}}, "in_the_top_angstrom_of_a_cell_of_the_bare_face": "1 Al and 3 O", "area_angstrom2": 78.2, "film_principal_strains": [0.0255, 0.0255], "angle_as_laid_between_film_shortest_in_plane_bond_and_face_shortest_repeat_degrees": 19.1, "k_mesh": [3, 3, 1], "electron_barrier_with_HSE06_edges_eV": 5.01, "ceramic_HSE06_gap_on_its_mesh_eV": 8.16, "barrier_range_over_the_middle_atoms_eV": 0.21, "barrier_definition": "The bulk's HSE06 conduction edge, lined up on the electrostatic potential at the slab's middle atoms, less the slab's r²SCAN+rVV10 Fermi level. The range is the span of those atoms' line-ups. That span is between single sites of a thin, relaxed slab, and isn't the mean's error. In 173 test designs the innermost atoms alone moved the mean by at most about 0.25 eV.", "bulk_HSE06_and_r2SCAN_edges_seconds_on_16_CPUs": 27, "structure_relaxed_by_PET_MAD": {"cell_angstrom": [[9.504, 0.0, 0.0], [-4.752, 8.231, 0.0], [0.0, 0.0, 29.225]], "elements": ["Al", "Al", "Al", "Al", "O", "O", "O", "O", "O", "O", "O", "O", "O", "O", "O", "O", "Al", "Al", "Al", "Al", "Al", "Al", "Al", "Al", "O", "O", "O", "O", "O", "O", "O", "O", "O", "O", "O", "O", "Al", "Al", "Al", "Al", "Al", "Al", "Al", "Al", "O", "O", "O", "O", "O", "O", "O", "O", "O", "O", "O", "O", "Al", "Al", "Al", "Al", "Al", "Al", "Al", "Al", "O", "O", "O", "O", "O", "O", "O", "O", "O", "O", "O", "O", "Al", "Al", "Al", "Al", "Pb", "Pb", "Pb", "Pb", "Pb", "Pb", "Pb", "Pb", "Pb", "Pb", "Pb", "Pb", "Pb", "Pb", "Pb", "Pb", "Pb", "Pb", "Pb", "Pb", "Pb", "Pb", "Pb", "Pb", "Pb", "Pb", "Pb", "Pb"], "positions_angstrom": [[-0.002, 2.741, 5.5], [-2.378, 6.857, 5.5], [4.75, 2.741, 5.5], [2.374, 6.857, 5.5], [3.876, 1.307, 5.658], [1.5, 5.422, 5.658], [8.628, 1.307, 5.658], [6.252, 5.422, 5.658], [1.678, 2.702, 5.659], [-0.698, 6.817, 5.659], [6.43, 2.702, 5.659], [4.054, 6.817, 5.659], [1.569, 0.101, 5.658], [-0.807, 4.216, 5.658], [6.321, 0.101, 5.658], [3.945, 4.216, 5.658], [4.75, 8.229, 6.536], [7.127, 4.114, 6.536], [-0.002, 8.229, 6.536], [2.374, 4.114, 6.536], [2.375, 1.37, 6.803], [-0.002, 5.486, 6.803], [7.127, 1.37, 6.803], [4.751, 5.486, 6.803], [-1.479, 8.226, 7.804], [0.897, 4.111, 7.804], [3.273, 8.226, 7.804], [5.649, 4.111, 7.804], [-1.635, 2.836, 7.804], [-4.011, 6.952, 7.804], [3.118, 2.836, 7.804], [0.742, 6.952, 7.804], [0.735, 1.281, 7.804], [-1.641, 5.396, 7.804], [5.487, 1.281, 7.804], [3.111, 5.396, 7.804], [-0.0, 2.744, 8.661], [-2.376, 6.859, 8.661], [4.752, 2.744, 8.661], [2.376, 6.859, 8.661], [-0.001, -0.001, 9.144], [-2.376, 4.114, 9.144], [4.752, -0.0, 9.146], [2.375, 4.116, 9.141], [1.481, 2.743, 9.989], [-0.904, 6.854, 9.992], [6.221, 2.741, 9.986], [3.851, 6.851, 9.994], [-0.732, 4.025, 9.982], [-3.109, 8.132, 9.99], [4.013, 4.024, 10.0], [1.643, 8.136, 9.99], [-0.741, 1.468, 9.98], [-3.117, 5.585, 9.993], [4.008, 1.471, 9.993], [1.641, 5.582, 9.997], [2.376, 1.366, 10.978], [-0.009, 5.489, 10.982], [7.13, 1.371, 10.986], [4.759, 5.49, 10.98], [-0.005, 2.741, 11.241], [-2.382, 6.857, 11.259], [4.762, 2.747, 11.253], [2.378, 6.861, 11.256], [0.878, 1.433, 12.113], [-1.52, 5.541, 12.158], [5.618, 1.429, 12.139], [3.252, 5.541, 12.167], [3.086, 0.036, 12.146], [0.692, 4.154, 12.13], [7.834, 0.034, 12.148], [5.461, 4.164, 12.145], [3.189, 2.65, 12.168], [0.802, 6.757, 12.137], [7.93, 2.646, 12.115], [5.543, 6.775, 12.159], [4.753, 8.256, 12.519], [7.133, 4.099, 12.53], [0.008, 8.226, 12.491], [2.359, 4.114, 12.478], [5.116, 9.117, 15.376], [1.686, 7.958, 15.195], [7.818, 6.827, 15.118], [2.312, 11.502, 15.386], [8.398, 10.365, 14.978], [-0.385, 13.812, 14.86], [5.678, 12.688, 15.215], [7.16, 8.758, 17.906], [3.695, 7.491, 17.899], [9.822, 6.402, 17.915], [4.412, 11.106, 17.931], [0.945, 9.921, 17.894], [1.636, 13.52, 17.881], [7.815, 12.288, 17.849], [9.143, 8.358, 20.865], [5.748, 7.182, 20.865], [2.354, 6.006, 20.865], [6.427, 10.71, 20.865], [3.033, 9.534, 20.865], [3.712, 13.062, 20.865], [0.317, 11.886, 20.865], [5.069, 9.142, 23.725], [1.675, 7.966, 23.725], [7.785, 6.79, 23.725], [2.354, 11.494, 23.725], [8.464, 10.318, 23.725], [-0.362, 13.846, 23.725], [5.748, 12.67, 23.725]]}, "structure_relaxed_by_DFT": {"cell_angstrom": [[9.504, 0.0, 0.0], [-4.752, 8.231, 0.0], [0.0, 0.0, 29.225]], "elements": ["Al", "Al", "Al", "Al", "O", "O", "O", "O", "O", "O", "O", "O", "O", "O", "O", "O", "Al", "Al", "Al", "Al", "Al", "Al", "Al", "Al", "O", "O", "O", "O", "O", "O", "O", "O", "O", "O", "O", "O", "Al", "Al", "Al", "Al", "Al", "Al", "Al", "Al", "O", "O", "O", "O", "O", "O", "O", "O", "O", "O", "O", "O", "Al", "Al", "Al", "Al", "Al", "Al", "Al", "Al", "O", "O", "O", "O", "O", "O", "O", "O", "O", "O", "O", "O", "Al", "Al", "Al", "Al", "Pb", "Pb", "Pb", "Pb", "Pb", "Pb", "Pb", "Pb", "Pb", "Pb", "Pb", "Pb", "Pb", "Pb", "Pb", "Pb", "Pb", "Pb", "Pb", "Pb", "Pb", "Pb", "Pb", "Pb", "Pb", "Pb", "Pb", "Pb"], "positions_angstrom": [[-0.002, 2.741, 5.5], [-2.378, 6.857, 5.5], [4.75, 2.741, 5.5], [2.374, 6.857, 5.5], [3.876, 1.307, 5.658], [1.5, 5.422, 5.658], [8.628, 1.307, 5.658], [6.252, 5.422, 5.658], [1.678, 2.702, 5.659], [-0.698, 6.817, 5.659], [6.43, 2.702, 5.659], [4.054, 6.817, 5.659], [1.569, 0.101, 5.658], [-0.807, 4.216, 5.658], [6.321, 0.101, 5.658], [3.945, 4.216, 5.658], [4.75, 8.229, 6.536], [7.127, 4.114, 6.536], [-0.002, 8.229, 6.536], [2.374, 4.114, 6.536], [2.375, 1.37, 6.803], [-0.002, 5.486, 6.803], [7.127, 1.37, 6.803], [4.751, 5.486, 6.803], [-1.479, 8.226, 7.804], [0.897, 4.111, 7.804], [3.273, 8.226, 7.804], [5.649, 4.111, 7.804], [-1.635, 2.836, 7.804], [-4.011, 6.952, 7.804], [3.118, 2.836, 7.804], [0.742, 6.952, 7.804], [0.735, 1.281, 7.804], [-1.641, 5.396, 7.804], [5.487, 1.281, 7.804], [3.111, 5.396, 7.804], [0.0, 2.744, 8.661], [-2.376, 6.859, 8.661], [4.752, 2.744, 8.661], [2.376, 6.859, 8.661], [-0.002, 0.001, 9.131], [-2.374, 4.114, 9.132], [4.752, 0.001, 9.134], [2.374, 4.116, 9.128], [1.48, 2.744, 9.987], [-0.905, 6.856, 9.988], [6.219, 2.744, 9.985], [3.85, 6.852, 9.992], [-0.733, 4.027, 9.979], [-3.113, 8.13, 9.988], [4.01, 4.025, 10.0], [1.644, 8.137, 9.986], [-0.742, 1.468, 9.979], [-3.116, 5.585, 9.989], [4.008, 1.473, 9.989], [1.647, 5.581, 10.0], [2.374, 1.365, 10.965], [-0.008, 5.492, 10.975], [7.127, 1.373, 10.98], [4.763, 5.49, 10.951], [-0.009, 2.743, 11.235], [-2.382, 6.859, 11.252], [4.763, 2.747, 11.246], [2.376, 6.867, 11.247], [0.879, 1.438, 12.109], [-1.52, 5.548, 12.155], [5.615, 1.428, 12.135], [3.255, 5.54, 12.172], [3.084, 0.038, 12.137], [0.687, 4.157, 12.122], [7.834, 0.035, 12.144], [5.458, 4.17, 12.143], [3.189, 2.648, 12.161], [0.804, 6.761, 12.128], [7.926, 2.648, 12.111], [5.536, 6.772, 12.152], [4.754, 8.262, 12.516], [7.135, 4.104, 12.528], [0.005, 8.226, 12.506], [2.348, 4.108, 12.481], [5.212, 9.189, 15.303], [1.739, 7.954, 15.118], [7.908, 6.79, 15.031], [2.273, 11.452, 15.332], [8.31, 10.434, 14.89], [-0.452, 13.812, 14.568], [5.727, 12.636, 15.193], [7.121, 8.696, 17.907], [3.733, 7.491, 17.857], [9.838, 6.488, 17.883], [4.41, 11.139, 17.905], [0.9, 9.915, 17.868], [1.692, 13.488, 17.844], [7.799, 12.298, 17.885], [9.141, 8.359, 20.658], [5.747, 7.183, 20.658], [2.352, 6.008, 20.658], [6.426, 10.711, 20.658], [3.031, 9.535, 20.658], [3.71, 13.063, 20.658], [0.316, 11.887, 20.658], [5.068, 9.143, 23.519], [1.674, 7.967, 23.519], [7.783, 6.792, 23.519], [2.352, 11.495, 23.519], [8.462, 10.319, 23.519], [-0.363, 13.847, 23.519], [5.747, 12.671, 23.519]]}, "notes_on_the_results": {"warnings": ["The ceramic's top, from which the height is taken, is at its highest Al, and 0.25 Å above the bare face's. Of the atoms in its outer 1 Å, 4 of 4 Al have risen by 0.20 to 0.25 Å. The rest have kept their heights within 0.1 Å."]}, "run_times": ["search of a film's placings with PET-MAD (108 atoms): 80 s on 16 vCPUs (AMD EPYC).", "r²SCAN+rVV10 relaxation of a slab, 5 runs (28 to 108 atoms): 49 to 144 s each on 16 vCPUs (AMD EPYC).", "r²SCAN+rVV10 levels of a slab (108 atoms): 51 s on 16 vCPUs (AMD EPYC)."]}